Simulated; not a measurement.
{"formula": "ZrH2S", "space_group": "R3m", "property": "refractive index and optical absorption", "method": {"name": "r²SCAN by independent particles, moved to HSE06's gap, without excitons, local fields, phonons or spin–orbit coupling", "program": "dft", "known_error": "In our tests on 54 crystals with direct gaps over 1.2 eV, it missed the refractive index measured below the gap by 3% on average, while Abbe numbers were about a quarter too high, and absorption near the edge was often only half the measured."}, "caution": "The crystal's structure or ground state is in some doubt; see the notes after the results.", "structure": {"cell": {"a": 3.459, "c": 13.136}, "sites": [["Zr", "3a", 0, 0, 0], ["H", "3a", 0, 0, 0.3092], ["H", "3a", 0, 0, 0.607], ["S", "3a", 0, 0, 0.7952]], "relaxed_in": "r²SCAN", "starting_structure": "a guess, made by putting other elements into another crystal's structure, and relaxing or resizing it with learned potentials"}, "values": {"refractive_index_at_long_wavelengths": 3.78, "electronic_permittivity": 14.3, "refractive_index_at_589_nm": 3.01, "refractive_index_at_589_nm_by_polarisation": {"across c": 2.85, "along c": 3.52}, "birefringence_at_long_wavelengths": 1.006, "birefringence_at_589_nm": 0.668, "abbe_number": null, "onset_of_direct_absorption_at_1_per_μm_eV": 0.96, "onset_above_band_gap_eV": 0.19, "onset_of_direct_absorption_at_10_per_μm_eV": 1.02, "direct_absorption_at_589_nm_per_μm": 24, "efficiency_of_an_ideal_solar_cell_0.5_μm_thick_by_direct_absorption_percent": 22.6}, "ground_state": {"method": "r²SCAN", "program": "dft", "energy_above_hull_meV_per_atom": 0, "magnetic_order": "none"}, "notes_on_the_results": {"notes": ["Every transition is moved up by 0.29 eV, which makes the least direct gap 0.96 eV, as in HSE06. The band gap in HSE06 is 0.77 eV, and without phonons nothing is absorbed between the two.", "The transition across r²SCAN's least direct gap, at Γ, is allowed: its Kane energy 2|p|²/m is 10.93 eV, as a mean over polarisations (16 across c and 0.00 along c). That is summed over the 2 transitions within about 0.03 eV of the lowest.", "Some polarisation reaches 1 per μm at 0.96 eV, and at 1.54 eV all of them do, a spread of 0.59 eV. By axis, it is first reached at 0.96 eV across c and 1.54 eV along c.", "Up to 8 eV, the mean ε₂, smoothed by 0.1 eV, has peaks of 12 at 1.3 eV and 13 at 5.4 eV.", "Light of 589 nm lies above the direct gap, so the index there is the real part of a complex one, which we haven't tested and which can change fast with the wavelength. The mean index doesn't rise from 656 nm to 486, where it is 3.08 and 2.91, so it has no Abbe number.", "Sunlight (AM1.5G) offers 56.6 mA/cm² above the band gap of 0.77 eV, of which a film 500 nm thick on a mirror, with no reflection at its front, absorbs 50.6 by direct transitions. With only the radiative loss of a perfect absorber with that gap, a film's efficiency would be 22.6%.", "The onsets share the error of HSE06's gap. In our tests on 27 semiconductors to which it gave under 1 eV, HSE06 missed the measured gap by 0.2 eV on average.", "The remaining notes are on the crystal's structure and ground state.", "In r²SCAN, a gap as narrow as this crystal's is often half the real one, or less."]}, "run_times": {"this_property": ["HSE06 single point with band energies (4 atoms, 320 k-points, bands at 3 k-points): 10 s on 16 vCPUs (AMD EPYC).", "r²SCAN single point with independent-particle optics (4 atoms, 700 k-points, 175-point k-mesh for the optics, 27 bands, k·p interpolation between the k-points): 17 s on 4 vCPUs (Intel Xeon).", "r²SCAN single point with independent-particle optics (4 atoms, 700 k-points, 1 k-point for the optics, 11 empty bands): 6 s on 4 vCPUs (Intel Xeon).", "Together these used 4.2 vCPU-minutes."]}}